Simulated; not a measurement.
{"formula": "CaRh2B2", "space_group": "Fddd", "property": "surface energy and work function", "of": {"face": "(0 0 1)", "termination": "Rh, with CaB2 at 1.26 Å beneath it as cut"}, "method": {"name": "r²SCAN on a slab", "program": "dft", "known_error": "In our r²SCAN tests, work functions were 0.2 eV too low on average and up to 0.7 (37 faces of 16 crystals), and five elements' mean surface energies within 21% of measurement; compounds' are untested."}, "notes": ["The surface stress is rough: in our test on one face of a metal, it went from 0.8 to 1.9 N/m with the mesh and the thickness.", "The cut parts a slightly buckled plane of atoms, and a face that ends in the whole plane can have very different values.", "The cut breaks 14.6 Ca–B (3.09 Å), 14.6 Ca–Rh (3.26 Å), 14.6 Rh–B (2.13 Å) and 14.6 Rh–Rh (2.74 Å) bonds per nm², for the two new faces together.", "The slab is bare and stoichiometric. A learned potential (PET-OMat) chose its cut and starting positions, from which r²SCAN relaxed it. A reconstruction may have been missed, and no other thickness was tried."], "structure": {"origin_choice": 2, "cell": {"a": 5.922, "b": 9.225, "c": 10.515}, "sites": [["Ca", "8a", 0.125, 0.125, 0.125], ["Rh", "16g", 0.125, 0.125, 0.4946], ["B", "16f", 0.125, 0.4489, 0.125]], "relaxed_in": "r²SCAN", "starting_structure": "a measured one from the Crystallography Open Database", "slab": {"atoms": 30, "thickness_A": 15.8, "surface_cell": {"a": 5.48, "b": 5.48, "gamma": 114.6}}}, "values": {"surface_energy_J_per_m2": 1.97, "work_function_eV": 3.21, "tensile_surface_stress_averaged_over_directions_N_per_m": 0.8, "outer_atoms_move_out_from_slab_middle_A": {"Rh": -0.2}}, "ground_state": {"method": "r²SCAN", "program": "dft", "energy_above_hull_meV_per_atom": 0, "magnetic_order": "none"}, "run_times": {"this_property": ["The learned potential PET-OMat, first guess at the structure, which DFT may not use (10 atoms): 11 s on 4 vCPUs (AMD EPYC).", "The learned potential PET-OMat, screening and relaxations of candidate slabs, 3 runs (at most 112 atoms): from 49 s (1 face) to 5.2 min (13 faces) on 16 vCPUs (AMD EPYC), summing to 7.0 min.", "r²SCAN relaxation in a fixed cell, 3 runs (30 atoms, cell with vacuum, 5 steps): from 32 s (42 k-points) to 38 s (49 k-points) on 16 vCPUs (AMD EPYC), summing to 1.8 min.", "r²SCAN single point, 6 runs: from 17 s (10 atoms, 1,300 k-points) to 49 s (30 atoms, 90 k-points, cell with vacuum) on 16 vCPUs (AMD EPYC), summing to 3.8 min.", "Together these used 3.3 vCPU-hours.", "These runs were for 3 cuts of its faces together."]}}